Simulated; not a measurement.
{"material": "amorphous B₁O₁.₀₉N₀.₂₇ on monolayer MoS₂", "family": "amorphous insulators on monolayer channels", "design": {"channel": "MoS2", "host": "B", "guest": null, "share": 0.5, "nitrogen": 0.2}, "what": "one periodic stack of amorphous B₁O₁.₀₉N₀.₂₇ and monolayer MoS₂, with two interfaces", "formula": "Mo12B64H8N18O73S24", "method": "A stack is periodic, with one perfect trigonal prismatic sheet of 12 formula units between the two faces of a film of the insulator. The film was melted and quenched alone by the learned potential PET-MAD, with every mass set to 25 u, and four hydrogens on each face, which extra anions balance (two H₂O in an oxide). Restraints kept it within 21 Å, the anions apart, and each hydrogen on an anion near its face. That potential, with D3's dispersion, laid the sheet on the film and set the stack's height. Then r²SCAN+rVV10 relaxed its atoms for up to about eight steps at Γ, and r²SCAN at one other k-point lined up the sheet and the film's middle by the potentials at their atoms. The insulator's edges are medians over 6 cells of the glass alone, which PET-MAD quenched and r²SCAN relaxed. They are from PBE0 with 1/ε∞ of exact exchange, in one snapshot of PET-MAD's zero-point and 300 K vibrations. The sheet is cut from the 2H crystal, as r²SCAN+rVV10 relaxes that. Its edges are the free sheet's in HSE06, each moved as spin–orbit coupling moves r²SCAN's. The code is our DFT code, but for the crystal, the spin–orbit shifts and the glass's ε∞, which are VASP's.", "check_against_measurements": {"summary": "This method failed its check, against 20 barriers for holes by photoemission on MoS₂ and WS₂ of one or more layers. A change of insulator was 1.31 eV off (root mean square), where 0.5 was allowed and predicting no change gives 1.28. The values were 1.0 eV off, and the worst, one each of TiO₂ and ZnO, 2.5 eV. Three changes of channel on silica were 0.95 eV off, against 0.57. Six conduction edges by internal photoemission were from 0.4 eV too low to 1.4 eV too high. These figures are from before hydrogen was tethered to the anions in the melt. The channel's gap, which the barrier for electrons subtracts, is unchecked, as are the density, the permittivity and the bonds.", "properties": {}}, "caveats": ["The barriers rest on the dipoles of the film's faces, which the potential and the assumed amount of hydrogen set, and the standard errors leave that out. The potential feels no long-range field, and nothing keeps a film unpolarised. So a stack's barriers are for the film's middle, between faces whose own can differ by 2 eV. An insulator that is grown on a sheet may meet it quite differently, and its screening of the sheet's gap isn't included.", "A stack has a gap if r²SCAN gives it over 0.3 eV at its one k-point. The others are averaged in, and the mean is unsound if they are the majority.", "By our own rule, a cell is partly crystallised if its cations' strongest Bragg peak is over half a perfect crystal's. Glassy ones have 0.15 to 0.4 of it, and some lie between.", "The hybrid's gaps of these glasses can miss those of real films by about 2 eV either way. Silica's is 9.9 eV against a measured 8.9 (Afanas'ev and Stesmans, 2000).", "The quick quench leaves defects in some films, such as molecules of water, or silicon with under four anions."], "this_stack": {"electron_barrier_ev": 2.228, "hole_barrier_ev": 4.052, "r2scan_gap_at_one_k_point_ev": 0.064}, "mean_of_all_stacks": {"electron_barrier_ev": 3.092, "hole_barrier_ev": 3.188, "percent_with_a_gap": 93.75}, "partly_crystallised": false, "strongest_bragg_peak_of_the_cations": 0.183, "closest_pair_across_without_hydrogen": {"atoms": "S–O", "angstrom": 3.06}, "hydrogens_on_no_anion": 0, "quench_ps": 14.4, "structure_from_learned_potential": {"lattice_angstrom": [[11.0, 0.0, 0.0], [-5.5, 9.526, 0.0], [0.0, 0.0, 27.744]], "sites_fractional": [["Mo", 0.1553, 0.6679, 0.0643], ["S", 0.8237, 0.3344, 0.0075], ["S", 0.8216, 0.3339, 0.1194], ["Mo", 0.3209, 0.9991, 0.0633], ["S", 0.99, 0.6684, 0.0076], ["S", 0.9882, 0.6682, 0.1198], ["Mo", 0.1558, 0.1672, 0.0635], ["S", 0.8225, 0.8348, 0.007], ["S", 0.8218, 0.8344, 0.1191], ["Mo", 0.3224, 0.5009, 0.0637], ["S", 0.9898, 0.1684, 0.0075], ["S", 0.989, 0.1668, 0.1195], ["Mo", 0.4889, 0.8339, 0.0632], ["S", 0.155, 0.5023, 0.0086], ["S", 0.1558, 0.501, 0.1201], ["Mo", 0.4891, 0.3341, 0.0631], ["S", 0.1558, 0.0011, 0.0072], ["S", 0.1558, 0.0014, 0.1194], ["Mo", 0.6559, 0.6679, 0.063], ["S", 0.3221, 0.3339, 0.0076], ["S", 0.3228, 0.3341, 0.1195], ["Mo", 0.8222, 0.0006, 0.0631], ["S", 0.4884, 0.667, 0.0072], ["S", 0.4901, 0.6682, 0.1193], ["Mo", 0.6557, 0.1662, 0.0629], ["S", 0.3207, 0.8323, 0.0078], ["S", 0.3231, 0.8347, 0.1197], ["Mo", 0.8227, 0.5013, 0.0633], ["S", 0.4878, 0.1659, 0.0073], ["S", 0.4881, 0.1661, 0.1182], ["Mo", 0.989, 0.8347, 0.0633], ["S", 0.6561, 0.5009, 0.007], ["S", 0.6557, 0.5015, 0.1191], ["Mo", 0.9893, 0.3341, 0.0639], ["S", 0.6556, 0.0, 0.0069], ["S", 0.6557, 0.0005, 0.1191], ["B", 0.723, 0.0883, 0.7812], ["B", 0.1527, 0.5424, 0.6356], ["B", 0.677, 0.651, 0.5445], ["B", 0.7031, 0.8409, 0.3281], ["O", 0.7775, 0.238, 0.4952], ["B", 0.8609, 0.86, 0.6618], ["O", 0.6376, 0.7441, 0.5293], ["B", 0.4375, 0.7062, 0.3523], ["N", 0.6967, 0.3645, 0.545], ["O", 0.7585, 0.2086, 0.6531], ["O", 0.7128, 0.8174, 0.8796], ["O", 0.3409, 0.3295, 0.7371], ["O", 0.8142, 0.2014, 0.8808], ["O", 0.1214, 0.8574, 0.73], ["B", 0.6864, 0.3638, 0.3902], ["B", 0.7289, 0.2441, 0.8948], ["O", 0.6433, 0.2767, 0.9081], ["B", 0.0305, 0.5054, 0.4814], ["B", 0.434, 0.2664, 0.3609], ["B", 0.9111, 0.2154, 0.8458], ["N", 0.3681, 0.3172, 0.327], ["B", 0.5765, 0.3851, 0.5489], ["O", 0.0027, 0.8194, 0.4778], ["B", 0.8603, 0.2122, 0.2794], ["B", 0.8123, 0.367, 0.3217], ["B", 0.2152, 0.7165, 0.3825], ["N", 0.0923, 0.2548, 0.6394], ["O", 0.2726, 0.0386, 0.7818], ["O", 0.5282, 0.5327, 0.771], ["O", 0.5574, 0.9021, 0.5334], ["O", 0.1067, 0.0125, 0.5305], ["O", 0.4003, 0.6616, 0.5536], ["O", 0.1665, 0.0951, 0.7187], ["B", 0.9529, 0.536, 0.4005], ["B", 0.3882, 0.4499, 0.3368], ["O", 0.8172, 0.4398, 0.3653], ["O", 0.4808, 0.6522, 0.6333], ["O", 0.692, 0.1324, 0.7357], ["B", 0.12, 0.4037, 0.8918], ["N", 0.0573, 0.2854, 0.8576], ["B", 0.4975, 0.9686, 0.5102], ["B", 0.2701, 0.2409, 0.2886], ["O", 0.4155, 0.8997, 0.4713], ["N", 0.3992, 0.5648, 0.3486], ["B", 0.5567, 0.8355, 0.7924], ["O", 0.8161, 0.7151, 0.556], ["N", 0.2764, 0.6405, 0.25], ["O", 0.3164, 0.5297, 0.7458], ["O", 0.2833, 0.309, 0.8369], ["B", 0.3963, 0.4666, 0.7526], ["B", 0.8137, 0.2452, 0.7069], ["O", 0.8641, 0.7288, 0.8955], ["O", 0.0561, 0.6389, 0.4907], ["B", 0.9149, 0.0274, 0.29], ["O", 0.0514, 0.6025, 0.2771], ["O", 0.217, 0.8057, 0.4186], ["B", 0.5313, 0.7685, 0.5364], ["B", 0.1345, 0.5496, 0.2603], ["O", 0.0838, 0.2643, 0.474], ["O", 0.3073, 0.2744, 0.4527], ["N", 0.9791, 0.9404, 0.2905], ["O", 0.3533, 0.1486, 0.3882], ["O", 0.0702, 0.407, 0.2505], ["B", 0.6892, 0.2659, 0.2506], ["B", 0.1866, 0.04, 0.5712], ["O", 0.5739, 0.8794, 0.6687], ["B", 0.4047, 0.1476, 0.7889], ["O", 0.9986, 0.6287, 0.7], ["N", 0.1071, 0.2295, 0.7746], ["O", 0.165, 0.3137, 0.5542], ["N", 0.9466, 0.4308, 0.4399], ["B", 0.7656, 0.7314, 0.868], ["B", 0.0562, 0.1041, 0.6344], ["O", 0.4473, 0.2691, 0.5528], ["O", 0.7095, 0.6451, 0.8273], ["N", 0.9647, 0.1679, 0.2717], ["N", 0.937, 0.2243, 0.7122], ["O", 0.248, 0.4583, 0.9113], ["B", 0.5424, 0.0935, 0.7317], ["B", 0.0109, 0.7595, 0.7039], ["B", 0.0524, 0.6645, 0.6003], ["O", 0.1245, 0.8911, 0.2377], ["O", 0.7192, 0.7805, 0.6516], ["O", 0.9131, 0.6292, 0.4233], ["O", 0.9295, 0.9987, 0.6499], ["O", 0.5129, 0.1777, 0.7567], ["N", 0.4572, 0.9155, 0.9001], ["O", 0.5786, 0.2428, 0.2236], ["O", 0.2241, 0.317, 0.263], ["B", 0.1143, 0.9819, 0.268], ["O", 0.2332, 0.1071, 0.2783], ["O", 0.4138, 0.7504, 0.7883], ["O", 0.872, 0.2862, 0.3218], ["O", 0.962, 0.5466, 0.8956], ["B", 0.9714, 0.2049, 0.7601], ["O", 0.4471, 0.3558, 0.8972], ["B", 0.1671, 0.3467, 0.6005], ["B", 0.0318, 0.6492, 0.3203], ["O", 0.6439, 0.7854, 0.7822], ["B", 0.5951, 0.7744, 0.6508], ["N", 0.0761, 0.6101, 0.3657], ["B", 0.6667, 0.2307, 0.5216], ["O", 0.1674, 0.6625, 0.6169], ["O", 0.7296, 0.3678, 0.2861], ["O", 0.1207, 0.1051, 0.4205], ["B", 0.9609, 0.4918, 0.6965], ["B", 0.2069, 0.2213, 0.7423], ["O", 0.8411, 0.3843, 0.7158], ["B", 0.1106, 0.3455, 0.5137], ["O", 0.781, 0.9732, 0.3087], ["B", 0.3856, 0.6112, 0.598], ["N", 0.0516, 0.4497, 0.6683], ["B", 0.1506, 0.2712, 0.8238], ["O", 0.3434, 0.7498, 0.3642], ["O", 0.3522, 0.7314, 0.7054], ["B", 0.0329, 0.3073, 0.6745], ["O", 0.5821, 0.5124, 0.5498], ["N", 0.9093, 0.5572, 0.5877], ["B", 0.7933, 0.2924, 0.6189], ["O", 0.7591, 0.1916, 0.2465], ["O", 0.1539, 0.0839, 0.6125], ["O", 0.2514, 0.977, 0.4761], ["B", 0.3909, 0.2936, 0.8549], ["O", 0.6875, 0.3035, 0.4318], ["N", 0.8631, 0.1639, 0.7977], ["B", 0.1614, 0.2176, 0.4527], ["O", 0.0819, 0.4515, 0.5162], ["B", 0.2968, 0.8946, 0.4538], ["B", 0.9093, 0.6855, 0.5739], ["B", 0.3594, 0.6693, 0.7477], ["O", 0.9578, 0.7194, 0.321], ["B", 0.4582, 0.8629, 0.6925], ["O", 0.5742, 0.3487, 0.3664], ["O", 0.4518, 0.9787, 0.7071], ["B", 0.0912, 0.2964, 0.2605], ["B", 0.119, 0.9348, 0.4938], ["B", 0.4268, 0.1341, 0.5501], ["B", 0.8105, 0.3231, 0.4547], ["O", 0.6083, 0.9774, 0.8006], ["B", 0.0327, 0.491, 0.8994], ["O", 0.5738, 0.8109, 0.3438], ["B", 0.1855, 0.9956, 0.7421], ["B", 0.8999, 0.802, 0.3136], ["O", 0.4448, 0.2257, 0.8292], ["B", 0.6253, 0.6533, 0.7941], ["B", 0.9923, 0.6971, 0.4617], ["O", 0.9149, 0.7845, 0.6819], ["O", 0.2439, 0.4982, 0.6133], ["O", 0.3077, 0.0304, 0.5704], ["O", 0.7645, 0.7579, 0.3302], ["N", 0.5317, 0.1088, 0.5274], ["B", 0.8091, 0.4148, 0.5799], ["N", 0.3705, 0.926, 0.8855], ["B", 0.2671, 0.1654, 0.4189], ["O", 0.0465, 0.7839, 0.5887], ["H", 0.325, 0.7431, 0.2582], ["H", 0.2151, 0.9296, 0.2225], ["H", 0.3394, 0.6057, 0.2377], ["H", 0.5572, 0.1784, 0.197], ["H", 0.8935, 0.6604, 0.889], ["H", 0.3034, 0.413, 0.9066], ["H", 0.5237, 0.3398, 0.907], ["H", 0.7456, 0.8594, 0.9109]]}, "structure_after_r2scan": {"lattice_angstrom": [[11.0, 0.0, 0.0], [-5.5, 9.526, 0.0], [0.0, 0.0, 27.744]], "sites_fractional": [["Mo", 0.1052, 0.6528, 0.0731], ["S", 0.7731, 0.3196, 0.0166], ["S", 0.7724, 0.3196, 0.1287], ["Mo", 0.2713, 0.9853, 0.0724], ["S", 0.9394, 0.6533, 0.0168], ["S", 0.9386, 0.6529, 0.1292], ["Mo", 0.1058, 0.1526, 0.0728], ["S", 0.7723, 0.82, 0.0165], ["S", 0.7724, 0.8193, 0.1289], ["Mo", 0.2726, 0.486, 0.0728], ["S", 0.9392, 0.1529, 0.0166], ["S", 0.9393, 0.1527, 0.1291], ["Mo", 0.4388, 0.8192, 0.0727], ["S", 0.1056, 0.4865, 0.017], ["S", 0.1055, 0.4858, 0.129], ["Mo", 0.4393, 0.3197, 0.0727], ["S", 0.1051, 0.986, 0.0163], ["S", 0.1056, 0.986, 0.1288], ["Mo", 0.6059, 0.6526, 0.0726], ["S", 0.2726, 0.3189, 0.0169], ["S", 0.2726, 0.3195, 0.1291], ["Mo", 0.7725, 0.9863, 0.0729], ["S", 0.4389, 0.6525, 0.0165], ["S", 0.4397, 0.6528, 0.1286], ["Mo", 0.6058, 0.1526, 0.0725], ["S", 0.2715, 0.8182, 0.0166], ["S", 0.2725, 0.82, 0.1291], ["Mo", 0.7727, 0.4865, 0.0727], ["S", 0.4388, 0.1525, 0.0163], ["S", 0.4373, 0.1515, 0.128], ["Mo", 0.939, 0.8194, 0.0727], ["S", 0.6059, 0.486, 0.0164], ["S", 0.606, 0.4862, 0.1289], ["Mo", 0.9391, 0.3192, 0.0729], ["S", 0.606, 0.9859, 0.0165], ["S", 0.6053, 0.9858, 0.1289], ["B", 0.7435, 0.0918, 0.7769], ["B", 0.1684, 0.5576, 0.6321], ["B", 0.6975, 0.67, 0.5469], ["B", 0.6976, 0.8257, 0.3159], ["O", 0.8013, 0.258, 0.4941], ["B", 0.88, 0.8747, 0.6559], ["O", 0.657, 0.7636, 0.5317], ["B", 0.4318, 0.7029, 0.3428], ["N", 0.7168, 0.3833, 0.544], ["O", 0.7792, 0.2215, 0.6523], ["O", 0.6642, 0.7608, 0.8884], ["O", 0.3592, 0.3318, 0.7325], ["O", 0.8271, 0.1986, 0.8767], ["O", 0.1363, 0.8641, 0.7262], ["B", 0.697, 0.378, 0.391], ["B", 0.729, 0.2244, 0.8905], ["O", 0.6333, 0.2425, 0.9036], ["B", 0.0535, 0.5254, 0.4751], ["B", 0.4434, 0.2725, 0.3684], ["B", 0.9267, 0.2174, 0.842], ["N", 0.3637, 0.3161, 0.3381], ["B", 0.5994, 0.4035, 0.5508], ["O", 0.0115, 0.8305, 0.47], ["B", 0.8739, 0.2075, 0.2805], ["B", 0.8105, 0.3532, 0.3221], ["B", 0.2222, 0.7259, 0.3717], ["N", 0.1118, 0.2696, 0.6346], ["O", 0.294, 0.0478, 0.7756], ["O", 0.549, 0.5389, 0.7636], ["O", 0.5725, 0.9189, 0.5235], ["O", 0.1149, 0.0261, 0.5219], ["O", 0.417, 0.6848, 0.5503], ["O", 0.177, 0.1001, 0.7156], ["B", 0.9611, 0.543, 0.3952], ["B", 0.3842, 0.45, 0.3454], ["O", 0.8235, 0.4392, 0.3627], ["O", 0.4969, 0.6722, 0.6292], ["O", 0.7112, 0.1402, 0.7335], ["B", 0.1249, 0.3939, 0.8943], ["N", 0.0731, 0.2926, 0.8543], ["B", 0.5127, 0.9909, 0.5041], ["B", 0.2733, 0.2387, 0.2982], ["O", 0.4226, 0.9227, 0.4662], ["N", 0.3891, 0.5642, 0.3561], ["B", 0.5854, 0.8343, 0.7914], ["O", 0.8383, 0.7353, 0.5559], ["N", 0.2818, 0.6305, 0.2437], ["O", 0.3356, 0.5329, 0.74], ["O", 0.3099, 0.3441, 0.8328], ["B", 0.4153, 0.4697, 0.7472], ["B", 0.8315, 0.2562, 0.7017], ["O", 0.8128, 0.6713, 0.9085], ["O", 0.0791, 0.6609, 0.4816], ["B", 0.924, 0.0197, 0.2899], ["O", 0.0532, 0.5867, 0.2702], ["O", 0.235, 0.8213, 0.4085], ["B", 0.5496, 0.789, 0.5332], ["B", 0.1404, 0.5379, 0.2544], ["O", 0.1429, 0.3121, 0.4648], ["O", 0.3382, 0.2626, 0.4603], ["N", 0.9843, 0.929, 0.2897], ["O", 0.3827, 0.1485, 0.3925], ["O", 0.0794, 0.3946, 0.2467], ["B", 0.6783, 0.229, 0.2547], ["B", 0.1978, 0.0516, 0.5621], ["O", 0.5928, 0.8904, 0.67], ["B", 0.4226, 0.1601, 0.7852], ["O", 0.0069, 0.6376, 0.6951], ["N", 0.1289, 0.2434, 0.7713], ["O", 0.1827, 0.3332, 0.5489], ["N", 0.9628, 0.4454, 0.4357], ["B", 0.7245, 0.6813, 0.8777], ["B", 0.0742, 0.1202, 0.6273], ["O", 0.4685, 0.2872, 0.5548], ["O", 0.6869, 0.6112, 0.8332], ["N", 0.9784, 0.1628, 0.2745], ["N", 0.9579, 0.2362, 0.7086], ["O", 0.2468, 0.4451, 0.9174], ["B", 0.5649, 0.106, 0.7302], ["B", 0.0258, 0.7692, 0.6988], ["B", 0.0802, 0.6875, 0.5952], ["O", 0.16, 0.8918, 0.2492], ["O", 0.7368, 0.7954, 0.6475], ["O", 0.9206, 0.6374, 0.4173], ["O", 0.9487, 0.0124, 0.6431], ["O", 0.5381, 0.1904, 0.7567], ["N", 0.4297, 0.8973, 0.8937], ["O", 0.5593, 0.186, 0.2294], ["O", 0.2376, 0.3158, 0.2683], ["B", 0.1286, 0.977, 0.2753], ["O", 0.2371, 0.1046, 0.2898], ["O", 0.4432, 0.7441, 0.7871], ["O", 0.8876, 0.2896, 0.321], ["O", 0.9474, 0.5161, 0.9042], ["B", 0.9916, 0.2151, 0.7557], ["O", 0.4434, 0.3444, 0.8983], ["B", 0.1834, 0.3627, 0.5952], ["B", 0.03, 0.638, 0.3115], ["O", 0.6756, 0.7851, 0.7858], ["B", 0.6126, 0.7891, 0.6483], ["N", 0.0809, 0.6172, 0.3591], ["B", 0.6914, 0.2529, 0.5214], ["O", 0.1911, 0.6832, 0.6159], ["O", 0.7088, 0.3298, 0.2901], ["O", 0.1495, 0.1209, 0.4214], ["B", 0.9738, 0.5008, 0.6922], ["B", 0.2233, 0.2283, 0.7385], ["O", 0.8623, 0.3947, 0.7155], ["B", 0.1455, 0.3757, 0.5064], ["O", 0.787, 0.9649, 0.3057], ["B", 0.4008, 0.6299, 0.5941], ["N", 0.0679, 0.4628, 0.6645], ["B", 0.1728, 0.2913, 0.8199], ["O", 0.3451, 0.7598, 0.3492], ["O", 0.3713, 0.7442, 0.7065], ["B", 0.0509, 0.3203, 0.6702], ["O", 0.603, 0.5318, 0.5533], ["N", 0.9428, 0.5811, 0.5809], ["B", 0.8113, 0.3159, 0.6183], ["O", 0.767, 0.1759, 0.2487], ["O", 0.1691, 0.1, 0.6031], ["O", 0.2572, 0.002, 0.4604], ["B", 0.4014, 0.3062, 0.8524], ["O", 0.7039, 0.3234, 0.4331], ["N", 0.8831, 0.1679, 0.7938], ["B", 0.2046, 0.238, 0.4506], ["O", 0.1127, 0.4794, 0.5093], ["B", 0.3103, 0.9125, 0.443], ["B", 0.9357, 0.705, 0.5704], ["B", 0.3818, 0.6728, 0.7454], ["O", 0.9418, 0.6924, 0.3096], ["B", 0.4766, 0.875, 0.6931], ["O", 0.5833, 0.3708, 0.3711], ["O", 0.4702, 0.9921, 0.7059], ["B", 0.1039, 0.29, 0.262], ["B", 0.121, 0.9519, 0.4836], ["B", 0.4457, 0.1543, 0.5452], ["B", 0.829, 0.3402, 0.4537], ["O", 0.6318, 0.9759, 0.7955], ["B", 0.0267, 0.4697, 0.9063], ["O", 0.563, 0.7937, 0.3246], ["B", 0.2015, 0.0026, 0.7377], ["B", 0.8928, 0.7831, 0.3047], ["O", 0.4511, 0.2376, 0.8253], ["B", 0.6355, 0.6444, 0.7947], ["B", 0.0035, 0.7084, 0.4545], ["O", 0.9354, 0.8015, 0.6763], ["O", 0.261, 0.5145, 0.6089], ["O", 0.3186, 0.0434, 0.5582], ["O", 0.7523, 0.7367, 0.3157], ["N", 0.5509, 0.1298, 0.523], ["B", 0.833, 0.4336, 0.5808], ["N", 0.3468, 0.9215, 0.8854], ["B", 0.2903, 0.1385, 0.4296], ["O", 0.0751, 0.8091, 0.5838], ["H", 0.3272, 0.7362, 0.2461], ["H", 0.2562, 0.9399, 0.2387], ["H", 0.3432, 0.5964, 0.229], ["H", 0.5485, 0.1259, 0.2025], ["H", 0.8511, 0.6104, 0.9015], ["H", 0.3077, 0.4056, 0.9127], ["H", 0.5106, 0.3162, 0.9089], ["H", 0.6872, 0.7977, 0.9208]]}, "definitions": "The barrier for holes is the channel's valence edge less the insulator's, and that for electrons is the insulator's conduction edge less the channel's. By our own rule, the glass's valence edge passes over one filled level for every 20 anions, which in oxides usually puts it 0.2 to 0.7 eV under the highest, and with nitrogen can put it further. Its conduction edge passes over up to as many empty levels that are spread over fewer than ten atoms.", "run_times": ["r²SCAN and HSE06 on the channel in our DFT code, 2 runs (3 to 12 atoms): 8 to 30 s each on 16 vCPUs (AMD EPYC, Intel Xeon).", "melt, quench and vibrations of the glass with PET-MAD, 6 runs (137 atoms): 1,628 to 3,449 s each on 4 vCPUs (AMD EPYC, Intel Xeon).", "r²SCAN relaxation of the glass in our DFT code, 6 runs (137 atoms): 357 to 791 s each on 16 vCPUs (AMD EPYC, Intel Xeon).", "levels of the glass in our DFT code, once with HSE06 and twice with dielectric-dependent PBE0, 6 runs (137 atoms): 206 to 301 s each on 16 vCPUs (AMD EPYC).", "melt and quench of the film with PET-MAD, 16 runs (163 atoms): 1,850 to 3,178 s each on 4 vCPUs (AMD EPYC).", "relaxation of the sheet on the film with PET-MAD and D3, 16 runs (199 atoms): 278 to 2,195 s each on 4 vCPUs (AMD EPYC, Intel Xeon).", "r²SCAN+rVV10 relaxation of the stack in our DFT code, 16 runs (199 atoms): 59 to 230 s each on 16 vCPUs (AMD EPYC, Intel Xeon)."]}